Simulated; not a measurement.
{"formula": "LaIrGa2Al4", "space_group": "P4/mmm", "property": "Mössbauer parameters", "of": {"nucleus": "193Ir"}, "method": {"name": "r²SCAN", "program": "dft", "known_error": "These runs use's own PAW data, which differ from the ground state's."}, "notes": ["Spin–orbit coupling is left out, which can move the gradients at and beside Ir. In our tests it moved some heavy elements' by next to nothing, and Bi's in Bi₂Se₃ by over half."], "values": {"sites": {"Ir": {"isomer_shift_mm_per_s": 1.02, "quadrupole_splitting_mm_per_s": 1.16, "Vzz_1e21_V_per_m2": 7.52, "asymmetry": 0, "Vzz_axis": "along c"}}}, "structure": {"cell": {"a": 4.259, "c": 8.279}, "sites": [["La", "1a", 0, 0, 0], ["Ir", "1b", 0, 0, 0.5], ["Ga", "2h", 0.5, 0.5, 0.1472], ["Al", "4i", 0, 0.5, 0.3353]], "relaxed_in": "r²SCAN", "starting_structure": "a guess, made by putting other elements into another crystal's structure, and relaxing or resizing it with learned potentials"}, "ground_state": {"method": "r²SCAN", "program": "dft", "energy_above_hull_meV_per_atom": 0, "magnetic_order": "none"}, "notes_on_the_results": {"notes": ["The parameters are for atoms at rest. Velocities are for the γ ray of 73 keV. The splitting has the sign of eQVzz, for the ground level's tabulated quadrupole moment Q of +751 mb (Stone, IAEA, INDC(NDS)-0833, 2021).", "By Löwdin's projections in the DFT code, Ir's d orbitals hold 8.31 electrons, and dxy + dx²−y² − (dxz + dyz)/2 − dz² is 0.00, with z along the axis of Vzz. These counts move charge from anions to cations, so they compare only between sites with like neighbours, and to about 0.03 electron. A positive imbalance makes Vzz more positive, but uneven p orbitals, which aren't counted, often outweigh it.", "The isomer shift is against Ir metal, from the density at the nucleus by a straight line that is fitted to the measured shifts of 7 sites. So few sites make the known error itself unsure, and five of them are complex ions, which we calculated in salts of our own choice."]}, "run_times": {"this_property": ["r²SCAN single point with electric field gradients (8 atoms, 2,700 k-points): 31 s on 4 vCPUs (Intel Xeon).", "r²SCAN single point with electric field gradients on a coarser k-mesh as a check (8 atoms, 1,210 k-points): 29 s on 4 vCPUs (Intel Xeon).", "r²SCAN single point (8 atoms, 576 k-points): 16 s on 4 vCPUs (AMD EPYC).", "Together these used 5.1 vCPU-minutes."]}}